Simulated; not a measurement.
{"formula": "Ba6Mn5O15", "space_group": "R32", "property": "magnetic ordering temperature, exchange couplings and magnons", "method": {"name": "r²SCAN linear response, with a classical Monte Carlo", "program": "The DFT code and UppASD 6.0.2"}, "notes": ["The spins are turned slightly, with all the electrons free to relax, and the energy is mapped on E = −Σ J e·e over pairs of unit vectors, so a positive J favours parallel spins.", "The magnons are from linear spin-wave theory without anisotropy.", "The response leaves out the U with which the crystal was relaxed.", "The Curie–Weiss temperature is much rougher than an ordering temperature, and can have the wrong sign where couplings compete.", "A coupling's neighbours are the number of such pairs that an atom of its first site has, on average.", "An element's sites are numbered as they come in the structure.", "The remaining notes are on the crystal's structure and ground state.", "In our tests on oxides, the gap in r²SCAN with a U missed measured ones by 0.5 eV on average, and was about as often too wide as too narrow.", "r²SCAN+U can choose the wrong magnetic order, or give one to a crystal that really has none."], "caution": "Some of these results are doubtful; see the notes after them.", "values": {"neel_temperature_K": null, "mean_field_temperature_K": 407, "curie_weiss_temperature_K": -416, "model_keeps_the_order": true, "magnon_bandwidth_meV": 61, "fastest_magnon_speed_km_per_s": 16, "slowest_magnon_speed_km_per_s": 2.8, "mean_spins_with_what_they_induce_μB": {"Mn1": 4.84, "Mn2": 2.89, "Mn3": 2.91}, "chief_couplings": [{"pair": "Mn3–Mn3", "distance_Å": 2.47, "neighbours": 1, "spins": "opposed", "J_meV": -42.9}, {"pair": "Mn2–Mn3", "distance_Å": 2.54, "neighbours": 1, "spins": "opposed", "J_meV": -23.8}, {"pair": "Mn2–Mn3", "distance_Å": 5.85, "neighbours": 3, "spins": "opposed", "J_meV": -0.31}, {"pair": "Mn1–Mn2", "distance_Å": 2.67, "neighbours": 2, "spins": "opposed", "J_meV": -74.3}, {"pair": "Mn1–Mn3", "distance_Å": 5.21, "neighbours": 2, "spins": "parallel", "J_meV": -6.2}, {"pair": "Mn2–Mn2", "distance_Å": 5.33, "neighbours": 1, "spins": "parallel", "J_meV": -4.7}]}, "structure": {"cell": {"a": 10.062, "c": 12.893}, "sites": [["Ba", "9d", 0.6467, 0, 0], ["Ba", "9e", 0.3325, 0, 0.5], ["Mn", "3a", 0, 0, 0], ["Mn", "6c", 0, 0, 0.2069], ["Mn", "6c", 0, 0, 0.4041], ["O", "9e", 0.8548, 0, 0.5], ["O", "18f", 0.007, 0.8532, 0.1257], ["O", "18f", 0.0072, 0.1516, 0.6861]], "relaxed_in": "r²SCAN+U (U = 1.7 eV on Mn)", "starting_structure": "a guess, made by putting other elements into another crystal's structure, and relaxing or resizing it with learned potentials"}, "ground_state": {"method": "r²SCAN+U", "program": "dft", "energy_above_hull_meV_per_atom": 1, "magnetic_order": "antiferromagnetic"}, "notes_on_the_results": {"notes": ["In this calculation it is an insulator.", "All of one atom's couplings add up to: Mn1 +136, Mn2 +95.3, Mn3 +61.4 meV. In such a sum each counts as positive where it favours this order. The model fades them out between 7 and 14 Å, and each sum is of the faded ones, though the chief couplings are given whole. In the model, parallel spins lie 96 meV per spin above this order, with the structure held.", "In the model this order is stable against every small turn, so no spiral, canting or other order lies lower.", "In a classical Monte Carlo (UppASD) it orders at 34 K, against 407 K in mean field. Its couplings of over a twentieth of the strongest join the spins only into chains. The Monte Carlo's figure then rests on what little holds the order together, and on the shape of the sample that was simulated, so it isn't given as a value. Whether and where the real crystal orders would also depend on quantum fluctuations and on the anisotropy, which is left out.", "The response is on a k-mesh of 27 points, with a smearing of 0.05 eV.", "With the same couplings, quantum spins that all had one S would have mean-field and Curie–Weiss temperatures (S + 1)/S times as large as these classical ones. But the model's moments differ in size, and if the real spins do too, no such factor holds.", "For Cr, Mn, Fe and Ni, r²SCAN's couplings are usually too strong (judging by Alaei et al., arXiv:2504.15764). Classical spins order too low, which partly hides that in the temperature."]}, "run_times": {"this_property": ["r²SCAN single point (52 atoms, 3×3×3 k-mesh, spin-polarised, light settings): 17 s on 16 vCPUs (AMD EPYC).", "r²SCAN single point with exchange couplings (52 atoms, 3×3×3 k-mesh, spin-polarised): 19 min on 16 vCPUs (Intel Xeon).", "UppASD, classical Heisenberg Monte Carlo temperature scan with the model's ground state and spin waves (10 spins and 740 couplings per cell, supercells of some thousands of spins): 3.0 min on 2 vCPUs (AMD EPYC).", "Together these used 5.4 vCPU-hours."]}}